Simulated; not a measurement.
{"formula": "KBi(C2O4)2·5H2O", "space_group": "Fdd2", "property": "orbital make-up of the electronic states", "method": {"name": "r²SCAN+rVV10, with Löwdin's projections of the states", "program": "our DFT code", "known_error": "In our tests on 61 crystals, our DFT code and VASP agreed within 0.05 eV on a centre and 1 point on a share nine times in ten, but another choice of orbitals often changes a share by 10 to 60% of itself, and typically moves a centre by 0.1 eV, or by 0.3 for an early metal's d and 0.7 for a metal's p."}, "notes": ["Our DFT code projects the states on free atoms' orbitals, made orthogonal by Löwdin's method, and our own script averages over energy, so counts and shares are approximate.", "A shell's centre is the mean energy of the middle 80% of its filled states, over all its element's atoms, and its marks are the means around their 10% and 90% points. Its count includes its share of the bonds, so a formally empty shell has one too.", "Energies are from the valence-band top, and states are counted down to −12 eV, or −17 for K 3p and Bi 6s. A shell may have gaps between its marks, so its centre is a mean and needn't be a level. Weight in a distant band can pull a mark far out, and the centre too.", "The shares of the highest filled and the lowest empty state are means over any states that are degenerate with them. Those within 0.3 eV can differ, since a flatter band nearby can outweigh that state.", "The rest of the states lies in shells that aren't named, such as most elements' outer s, or in no orbital, as between the atoms. Most metals' empty p shells aren't projected on, so their neighbours' counts and shares take in part of that weight.", "These states are calculated without spin–orbit coupling, which would split Bi 6p.", "The remaining notes are on the crystal's structure and ground state.", "Without spin–orbit coupling, a wide gap in r²SCAN+rVV10 of an oxide of Bi is typically within about 10% of the measured edge of absorption."], "caution": "Some of these results are doubtful; see the notes after them.", "values": {"filled_shells": {"K 3p": {"electrons_per_atom": 6.0, "centre_eV": -11.2, "lower_mark_eV": -11.4, "upper_mark_eV": -11.0}, "Bi 6s": {"electrons_per_atom": 1.9, "centre_eV": -8.07, "lower_mark_eV": -11.3, "upper_mark_eV": -0.5}, "Bi 6p": {"electrons_per_atom": 1.2, "centre_eV": -5.37, "lower_mark_eV": -8.4, "upper_mark_eV": -1.9}, "H 1s": {"electrons_per_atom": 0.4, "centre_eV": -6.93, "lower_mark_eV": -7.7, "upper_mark_eV": -4.0}, "C 2p": {"electrons_per_atom": 1.9, "centre_eV": -6.94, "lower_mark_eV": -11.2, "upper_mark_eV": -3.5}, "O 2p": {"electrons_per_atom": 4.8, "centre_eV": -3.82, "lower_mark_eV": -7.6, "upper_mark_eV": -1.3}}, "shares_within_0.3_eV_of_the_valence_band_top_percent": {"O 2p": 75, "Bi 6s": 17, "C 2p": 2, "the rest": 6}, "shares_within_0.3_eV_of_the_conduction_band_bottom_percent": {"C 2p": 45, "O 2p": 43, "Bi 6p": 5, "H 1s": 1, "the rest": 5}, "shares_of_the_highest_filled_state_percent": {"O 2p": 76, "Bi 6s": 22, "the rest": 2}, "shares_of_the_lowest_empty_state_percent": {"C 2p": 45, "O 2p": 44, "Bi 6p": 5, "H 1s": 1, "the rest": 5}}, "structure": {"cell": {"a": 8.681, "b": 16.97, "c": 16.152}, "sites": [["K", "8a", 0, 0, 0.0026], ["Bi", "8a", 0, 0, 0.4935], ["H", "16b", 0.0686, 0.1156, 0.1438], ["H", "16b", 0.0129, 0.3773, 0.3631], ["H", "16b", 0.0648, 0.2208, 0.0457], ["H", "16b", 0.0888, 0.2264, 0.9523], ["H", "16b", 0.091, 0.4964, 0.711], ["C", "16b", 0.0399, 0.1294, 0.641], ["C", "16b", 0.0454, 0.3688, 0.8547], ["O", "8a", 0, 0, 0.1753], ["O", "16b", 0.0203, 0.1807, 0.6954], ["O", "16b", 0.0266, 0.3169, 0.8004], ["O", "16b", 0.0385, 0.2538, 0.9976], ["O", "16b", 0.0593, 0.0877, 0.3822], ["O", "16b", 0.0646, 0.4153, 0.1136], ["O", "16b", 0.1097, 0.4047, 0.3727]], "relaxed_in": "r²SCAN+rVV10", "starting_structure": "a calculated one from the Materials Project"}, "ground_state": {"method": "r²SCAN+rVV10", "program": "our DFT code", "energy_above_hull_meV_per_atom": 33, "magnetic_order": "none"}, "notes_on_the_results": {"notes": ["What a shell has below the lowest energy that is counted, as in the 2s bands of N, O and F, is left out, so its count can be short. That limit may run through a band here, so the marks and centres of C 2p may depend on it.", "The highest energy at which K 3p holds most of the states is −11.04 eV, with no empty range between that and the next filled states."]}, "run_times": {"this_property": ["Our DFT code, r²SCAN+rVV10 single point with density of states (58 atoms, 4×4×4 k-mesh, 8×8×8 k-mesh for the density of states): 3.8 min on 16 vCPUs (AMD EPYC)."]}}